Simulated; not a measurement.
{"formula": "TiCo2Zn", "space_group": "Fm-3m", "property": "Bader charges", "method": {"name": "r²SCAN, with Bader's analysis of the density", "program": "our DFT code", "known_error": "In our tests on over 100 crystals, our DFT code's and VASP's mean charges of an element differed by 0.01 e in the median, and by about 0.3 e at most, in perchlorates, where our DFT code's match a calculation with all the electrons."}, "notes": ["A Bader charge is not an oxidation state: in a salt it's usually smaller, and in an alloy it also counts how the atoms share the space.", "Our own script averages the atoms' charges, and gives any maximum of the density on a bond between two like atoms of a non-metal or metalloid to those atoms.", "Electrons between the atoms, as in an electride, count as an atom's unless the density has a maximum there.", "The remaining notes are on the crystal's structure and ground state.", "r²SCAN can give a metal moments that are too large, or that the real one lacks, and can choose the wrong order."], "caution": "The crystal's structure or ground state is in some doubt; see the notes after the results.", "values": {"mean_charges_e": {"Ti": 1.35, "Co": -0.64, "Zn": -0.07}, "mean_basin_volumes_Å3": {"Ti": 9.3, "Co": 13.7, "Zn": 12.1}}, "structure": {"cell": {"a": 5.803}, "sites": [["Ti", "4a", 0, 0, 0], ["Co", "8c", 0.25, 0.25, 0.25], ["Zn", "4b", 0.5, 0.5, 0.5]], "relaxed_in": "r²SCAN", "starting_structure": "a calculated one from the Open Quantum Materials Database"}, "ground_state": {"method": "r²SCAN", "program": "our DFT code", "energy_above_hull_meV_per_atom": 0, "magnetic_order": "antiferromagnetic"}, "notes_on_the_results": {"notes": ["The remaining notes are on the crystal's structure and ground state.", "In its magnetic order, a distortion strains the crystal by up to 1.9%, which is averaged out in the structure that is given."]}, "run_times": {"this_property": ["Our DFT code, r²SCAN single point with Bader charges (8 atoms, 864 k-points, spin-polarised): 1.8 min on 4 vCPUs (AMD EPYC)."]}}